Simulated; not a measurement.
{"step": "HCOOH* → CHOH* + O*", "covered_by": "(Cp)*, 4 in the cell, or 2.3 a nm²", "abbreviations": {"Cp": "cyclopentadienyl, C5H5"}, "face": "Mo(110)", "about": "Part of a network of reactions for the thermal atomic layer deposition of Mo on itself. The slab was cut from the crystal at rev-vdW-DF2's lattice (a = 3.149 Å), and is 6.7 Å thick, with its lowest 50% of atoms held. In rev-vdW-DF2's tests of this slab with Cl, CO and an adatom, a finer k-mesh than the energies' moved an energy of adsorption by up to 0.03 eV (1.5%), a wider cell (where the site was the same) by 0.02 eV (0.8%), and more held layers by 0.02 eV (0.9%), where the percentages are of those energies' mean size. ", "method": "Plane-wave PAW DFT in our DFT code. rev-vdW-DF2 made the structures and vibrations, from starts that learned potentials proposed, and r²SCAN+rVV10, optB88-vdW and RPBE are single points on those structures. optB88-vdW is close kin to rev-vdW-DF2, so their agreement shows little. RPBE has no dispersion, so it binds large fragments too weakly, to the slab and to each other. A star marks what is adsorbed. Energies are electronic, with no zero-point energy unless they say so. PET-MAD ran with D3 dispersion. The slab is Mo100, with its lowest 50 atoms held, in a cell of 1.75 nm² by 22.5 Å, with a dipole correction. Its k-mesh is 2×2 shifted for structures and 3×3 for energies, which are extrapolated from a Gaussian smearing of 0.2 eV. Each energy had a search for lower electronic states. rev-vdW-DF2's also tested for a magnet, and the other methods have spin only where it found one. In a bond or a structure the slab's atoms are marked (s) and the layer's (l), and z is from the slab's highest atom under the layer alone. Atoms count as bonded within 1.22 times the sum of their covalent radii plus 0.1 Å, and hollows of different stacking aren't told apart. Wavenumbers are with the slab held still, so by the reduced mass the stretch of a bond to one of its atoms is too low, by up to about half where that atom is much the lighter. The layer is held still too, so the stretch of a heavy atom's bond to one of its light atoms can be several times too low. The layer's copies are spectators, and whatever the equation names is added to them. Every structure has that same count, which stay whole on the slab but are arranged anew, and its energy is taken against the layer alone, as its own search arranged it, which needn't be the lowest way. What is added can squeeze the spectators into the rest of a small cell, which can cost more than on a wide face at this coverage. Only a metal atom that is added, bare or in a complex, may bond to spectators, and not if one of its ligands is their like. Any other bond to one counts as another species, and so as another step. Whether such a layer would form, or last at a process's temperature, isn't tested here. Each reactant and product is at its lowest found, in a cell of its own with the whole layer.", "the_layer_alone_in_rev-vdW-DF2": {"copies_by_their_bonds": {"C to 1 Mo; C to 2 Mo (×4)": 4}}, "search": "The learned potential PET-MAD began 18 scans and 40 guesses with the bonds half made, tried tops in 64 further arrangements of the spectators, and refined the lowest. DFT tried 3 of its lowest paths, and a lower one may exist. Moves between sites, of the spectators too, are taken to be faster than the step.", "known_errors": ["Against 15 barriers of small molecules on Ru, Rh, Ir and NiAl, derived from measurements (three are those of functionals that match molecular beams, one of them RPBE), the mean absolute error was 0.41 eV (46% of the mean size) in rev-vdW-DF2, 0.50 (55%) in r²SCAN+rVV10, 0.35 (39%) in optB88-vdW and 0.16 (18%) in RPBE. On average rev-vdW-DF2 put the 7 from the gas 0.56 eV (77%) too low, the 5 splittings on the surface 0.29 eV (31%) too low and the 3 recombinations 0.28 eV (22%) too high. In rev-vdW-DF2, 29 differences between them of over 0.2 eV (0.87 on average) were 58% off, and 86% had the right sign. So rev-vdW-DF2 missed our pass mark (0.2 eV and 25%, with differences under 50% off and 85% right in sign). RPBE met it. Trends between faces are barely tested. No measured case had a halogen, a precursor or a large ligand, or was on Mo or a silicide.", "That check is of clean faces. Among spectators only two values were checked, water's binding among O on Ru and CO's barrier to burning among O on Rh (with 0.44 of a layer, against the measured 0.5), and the mean absolute error was 0.18 eV (20% of the mean size) in rev-vdW-DF2, 0.33 (37%) in r²SCAN+rVV10, 0.18 (21%) in optB88-vdW and 0.27 (30%) in RPBE. These are too few for a pass.", "A lower arrangement may exist. A fragment that is no step's reactant has seldom had such a start.", "Of 161 random states and tops on covered faces, a search twice as long from another seed found one lower by over 0.1 eV for 29 (18%), by 1.12 eV at most, and only a higher one for 25. It found one for 1 of the 2 that had none.", "In 14 random cases with no spin in the narrower cells, VASP's r²SCAN+rVV10 gave the saddles' heights over their two ends within 0.008 eV of this program's on average (1.0% of their mean size), and 0.04 eV at worst."], "outcome": "The top is a saddle that was converged on DFT's forces, with a negative curvature along its mode. DFT relaxations from its two sides gave the structures before and after it. Those could stop at 0.05 eV/Å, so either may be a shelf and no true minimum.", "top_above_the_reactants_eV": {"covered": {"rev-vdW-DF2": 0.49, "r²SCAN+rVV10": 0.53, "optB88-vdW": 0.48, "RPBE": 0.37, "range": "0.16 eV, 34% of their mean size (0.05 eV without RPBE)"}, "clean": {"rev-vdW-DF2": 0.38, "r²SCAN+rVV10": 0.4, "optB88-vdW": 0.36, "RPBE": 0.39}}, "top_above_the_free_molecule_eV": {"covered": {"rev-vdW-DF2": -1.18, "r²SCAN+rVV10": -1.38, "optB88-vdW": -1.24, "RPBE": 0.03, "range": "1.41 eV, 147% of their mean size (0.20 eV without RPBE)", "signs": "too near zero to tell"}, "clean": {"rev-vdW-DF2": -1.31, "r²SCAN+rVV10": -1.54, "optB88-vdW": -1.36, "RPBE": -0.28}}, "top_above_the_products_eV": {"covered": {"rev-vdW-DF2": 1.72, "r²SCAN+rVV10": 1.87, "optB88-vdW": 1.7, "RPBE": 1.47, "range": "0.40 eV, 24% of their mean size (0.17 eV without RPBE)"}, "clean": {"rev-vdW-DF2": 1.51, "r²SCAN+rVV10": 1.61, "optB88-vdW": 1.46, "RPBE": 1.51}}, "reaction_energy_eV": {"covered": {"rev-vdW-DF2": -1.23, "r²SCAN+rVV10": -1.34, "optB88-vdW": -1.21, "RPBE": -1.11, "range": "0.23 eV, 19% of their mean size (0.13 eV without RPBE)", "signs": "agree"}, "clean": {"rev-vdW-DF2": -1.13, "r²SCAN+rVV10": -1.21, "optB88-vdW": -1.1, "RPBE": -1.12}}, "rise_of_the_top_from_the_clean_face_eV": {"rev-vdW-DF2": 0.13, "r²SCAN+rVV10": 0.16, "optB88-vdW": 0.12, "RPBE": 0.31, "range": "0.19 eV, 106% of their mean size (0.04 eV without RPBE)", "signs": "agree"}, "rates": {"about": "By transition-state theory, at kT/h over the highest in free energy of the top and the two sides, with no tunnelling, diffusion or count of equivalent paths. Where two fragments meet, a constant is per site, and is to be multiplied by both coverages. The adsorbate's atoms vibrate harmonically on a rigid slab, with imaginary modes and those under 50 cm⁻¹ raised to that, which understates the entropy of what is loosely bound. They leave out the layer's own vibrations and the entropy of its arrangements.", "°C": [200, 300, 400], "forward": {"rev-vdW-DF2_zero_point_change_to_the_top_eV": -0.03, "rev-vdW-DF2_prefactor_over_the_top_at_300_°C_per_s": "1.4e+13", "log10_rate_constant_per_s": {"rev-vdW-DF2": [8.2, 9.1, 9.7], "r²SCAN+rVV10": [7.8, 8.8, 9.4], "optB88-vdW": [8.2, 9.1, 9.8], "RPBE": [9.5, 10.1, 10.6], "range": [1.7, 1.3, 1.2], "range_without_RPBE": [0.4, 0.3, 0.4]}}, "backward": {"rev-vdW-DF2_zero_point_change_to_the_top_eV": 0.06, "rev-vdW-DF2_prefactor_over_the_top_at_300_°C_per_s": "1.0e+13", "log10_rate_constant_per_s": {"rev-vdW-DF2": [-5.9, -2.6, -0.3], "r²SCAN+rVV10": [-7.5, -3.9, -1.4], "optB88-vdW": [-5.7, -2.4, -0.1], "RPBE": [-3.3, -0.5, 1.5], "range": [4.2, 3.4, 2.9], "range_without_RPBE": [1.8, 1.5, 1.3]}}, "from_the_gas": {"about": "Of an ideal gas that is trapped at every collision, and then either leaves or takes this step, on 15 sites a nm². It assumes a free way to where the path begins, which may be a ready hole in the layer, so the real chance may be orders of magnitude lower.", "collisions_per_site_and_s_at_10_Pa": [12000.0, 11000.0, 10000.0], "log10_chance_per_collision_if_the_way_in_is_free": {"rev-vdW-DF2": [0.0, 0.0, 0.0], "r²SCAN+rVV10": [0.0, 0.0, 0.0], "optB88-vdW": [0.0, 0.0, 0.0], "RPBE": [-5.0, -4.9, -4.8], "range": [5.0, 4.9, 4.8], "range_without_RPBE": [0.0, 0.0, 0.0]}}}, "in_rev-vdW-DF2": {"apart": {"HCOOH*": "O to 2 Mo; C to 1 Mo; O to 1 Mo", "CHOH*": "C to 3 Mo; H to 1 Mo; O to 1 Mo", "O*": "O to 3 Mo"}, "along_the_path": {"before": {"eV_against_the_top_on_the_structures_mesh": -0.05, "parting_O1–C2_Å": 1.5, "bonded": "O to 3 Mo; C to 1 Mo"}, "top": {"eV_against_the_top_on_the_structures_mesh": 0.0, "parting_O1–C2_Å": 1.77, "bonded": "O to 3 Mo; C to 1 Mo"}, "after": {"eV_against_the_top_on_the_structures_mesh": -1.57, "parting_O1–C2_Å": 3.03, "bonded": "O to 3 Mo; C to 3 Mo; H to 1 Mo"}}, "at_the_top": {"bonds_to_the_slab_Å": {"O1–Mo(s)": [2.07, 2.1, 2.23], "C2–Mo(s)": [2.13]}, "own_bonds_Å": {"O1–C2": 1.77, "C2–H3": 1.1, "C2–O4": 1.35, "O4–H5": 0.99}, "bader_charge_e": -1.05, "bader_charges_e": {"O1": -1.01, "C2": 0.49, "H3": 0.04, "O4": -1.09, "H5": 0.53}, "work_function_eV": {"the_layer_alone": 3.47, "with_it": 3.65}, "wavenumbers_cm-1": "229i 78 185 247 300 356 457 508 650 1000 1132 1171 1357 2978 3353", "to_the_nearest_spectators_Å": ["H5–H(l) 2.04", "O1–C(l) 2.92", "H3–H(l) 3.07"], "structure_Å": "O1 0.00 0.00 1.29; C2 1.44 0.63 2.11; H3 1.70 -0.30 2.65; O4 1.07 1.55 3.02; H5 0.98 2.40 2.52; Mo(s) -0.27 -1.53 -0.08; Mo(s) -1.30 1.07 0.04; Mo(s) 1.53 1.01 0.02; H(l) 2.74 3.39 2.81; C(l) -2.66 0.94 2.04; H(l) 1.25 -3.33 2.69"}}, "notes": ["Some of the clean face's values are from a cell of another width."], "doubts": ["The barrier to getting through the layer from the gas has no estimate here, and may be what limits this step.", "Some of these results are doubtful; see the notes after them."], "notes_on_the_results": {"doubts": ["In rev-vdW-DF2 1 of 5 starts of CHOH* on the clean face didn't stay as they were. The lowest of those became COH* + H*, 0.67 eV below the given state, which may be short-lived."]}, "run_times": ["a search for a fragment's layers with the learned potential PET-MAD (190 atoms): 2,971 s on 16 vCPUs (AMD EPYC).", "anneals by molecular dynamics, and relaxations with a learned potential, and not DFT (140 atoms): 164 s on one shared H100.", "relaxations with a learned potential, and not DFT (140 atoms): 1 s on one shared H100.", "rev-vdW-DF2 relaxation of a slab in our DFT code, 4 runs (140 atoms): 162 to 389 s each on 16 vCPUs (AMD EPYC).", "rev-vdW-DF2 single point on a slab in our DFT code, with a search for lower electronic states, 4 runs (140 to 145 atoms): 57 to 751 s each on 16 vCPUs (AMD EPYC).", "a search for a fragment's poses with the learned potential PET-MAD (105 atoms): 440 s on 16 vCPUs (AMD EPYC).", "a search for a step's saddles with the learned potential PET-MAD, 2 runs (105 to 145 atoms): 1,589 to 1,682 s each on 16 vCPUs (AMD EPYC).", "a search for a fragment's poses among spectators with the learned potential PET-MAD (145 atoms): 717 s on 16 vCPUs (Intel Xeon).", "rev-vdW-DF2 search for a saddle and its ends in our DFT code, with the learned potential PET-MAD choosing the steps (145 atoms): 4,298 s on 16 vCPUs (Intel Xeon).", "r²SCAN+rVV10 single point on a slab in our DFT code, with a search for lower electronic states, 2 runs (140 to 145 atoms): 348 to 674 s each on 16 vCPUs (AMD EPYC, Intel Xeon).", "optB88-vdW single point on a slab in our DFT code, with a search for lower electronic states, 2 runs (140 to 145 atoms): 139 to 143 s each on 16 vCPUs (AMD EPYC, Intel Xeon).", "RPBE single point on a slab in our DFT code, with a search for lower electronic states, 2 runs (140 to 145 atoms): 93 to 324 s each on 16 vCPUs (AMD EPYC, Intel Xeon).", "rev-vdW-DF2 force constants of an adsorbate by finite differences in our DFT code (145 atoms): 809 s on 16 vCPUs (AMD EPYC)."]}